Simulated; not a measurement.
{"formula": "Li2YPuS4", "space_group": "P2/m", "property": "effective masses", "method": {"name": "r²SCAN without spin–orbit coupling or phonons, as the bare bands' conductivity masses, averaged over each edge's carriers at 300 K", "program": "The DFT code and BoltzTraP2 26.3.1", "known_error": "We have no test on magnets or on bands as narrow as its electrons', whose masses depend strongly on the functional, and whose real carriers often hop as small polarons."}, "notes": ["A carrier's mass is the harmonic mean over directions.", "The distance to the next band is the least at one k-point, among the states within 0.1 eV of the edge.", "A density-of-states mass is that of one band with both spins which would hold as many carriers.", "The moments are held in their order, which a real crystal may have lost at 300 K. Another order, even of nearly the same energy, can halve or double a heavy mass.", "Values are capped at 50 mₑ. A heavier mass is only rough, and the interpolation's noise can make it far too light.", "In reality an actinide's 5f bands are much changed by spin–orbit coupling and by correlation, which are left out, so the figures for any edge that is made of them are only a rough guide.", "Coordinates of k are in the reciprocal axes of the conventional cell.", "The remaining notes are on the crystal's structure and ground state.", "A partly filled 5f shell has several states in r²SCAN, and a calculation can end in one that is up to 0.1 eV per atom above the lowest, with another gap and another ranking of the magnetic orders.", "r²SCAN puts the filled 5f levels of plutonium too high and the empty ones too low, so the real gap may be much wider than r²SCAN's.", "r²SCAN can choose the wrong magnetic order, or give one to a crystal that really has none."], "caution": "Some of these results are doubtful; see the notes after them.", "structure": {"cell": {"a": 6.578, "b": 3.973, "c": 6.855, "beta": 110.44}, "sites": [["Li", "1a", 0, 0, 0], ["Li", "1f", 0, 0.5, 0.5], ["Y", "1e", 0.5, 0.5, 0], ["Pu", "1g", 0.5, 0, 0.5], ["S", "2m", 0.2497, 0, 0.7541], ["S", "2n", 0.2479, 0.5, 0.2443]], "relaxed_in": "r²SCAN", "starting_structure": "a calculated one from the Alexandria database"}, "values": {"electron_mass_mₑ": 13, "electron_masses_by_direction_mₑ": {"along b": 4.9, "at 2° from [10−1]": "over 50", "at 5° from [101]": "over 50"}, "electron_density_of_states_mass_mₑ": 11, "effective_density_of_conduction_states_at_300_K_per_cm3": 9.3e+20, "conduction_bottom_at": "zone-boundary point k = (0, 0.5, 0)", "distance_to_the_next_conduction_band_of_its_spin_eV": 0.12, "distance_to_the_conduction_bottom_of_the_other_spin_eV": 0.6, "hole_mass_mₑ": 1.1, "hole_masses_by_direction_mₑ": {"along b": 0.45, "at 5° from c": 1.9, "at 5° from the normal to the bc plane": 18}, "hole_density_of_states_mass_mₑ": 1.7, "effective_density_of_valence_states_at_300_K_per_cm3": 5.8e+19, "valence_top_at": "Γ", "distance_to_the_next_valence_band_of_its_spin_eV": 0.05, "distance_to_the_valence_top_of_the_other_spin_eV": 1.54}, "ground_state": {"method": "r²SCAN", "program": "dft", "energy_above_hull_meV_per_atom": 10, "magnetic_order": "ferromagnetic", "kind_of_order_is_decided_in_this_method": false}, "notes_on_the_results": {"notes": ["Electrons, whose edge lies at the zone-boundary point k = (0, 0.5, 0): 4.90 mₑ along b, 56 at 2° from [10−1] and 110 at 5° from [101], with a harmonic mean of 13.0. Their density-of-states mass, that of one band with both spins which would hold as many carriers as all their valleys do, is 11.1 mₑ. At the edge's own wavevector, the next band of its spin lies 0.14 eV higher. Among the states within 0.1 eV of the edge, that vertical distance falls to about 0.12 eV. The other spin's edge lies about 0.60 eV higher.", "HSE06 puts the conduction bottom at zone-boundary point k = (0.5, 0.5, −0.5), so the electrons' masses may differ from these.", "The gap of these bands, 0.67 eV, is well under HSE06's, 1.80, so their edges may be other states than the real ones, or have other shapes.", "The remaining notes are on the crystal's structure and ground state.", "The ground state's moments on plutonium are the spins alone, without the orbital moments that spin–orbit coupling brings. The real moments on plutonium, and their order, may be quite different, or they may vanish.", "The magnetic order is undecided, since the lowest states are too close to rank with confidence.", "The gap depends on the order: in r²SCAN and on the same k-points, another state, with opposed spins and no net moment, has a gap that is 0.32 eV wider."]}, "run_times": {"this_property": ["r²SCAN single point with band energies, 6 runs (8 atoms, 240 k-points, spin-polarised): from 10 s (bands at 2 k-points) to 83 s (bands at 320 k-points) on 16 vCPUs, summing to 3.7 min.", "BoltzTraP2, band interpolation and Boltzmann transport (8 atoms, 7 bands, 614 irreducible k-points): 8 s on 4 vCPUs (AMD EPYC).", "Together these used 60 vCPU-minutes."]}}